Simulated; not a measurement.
{"formula": "Sc0.75Zr2.25Fe2Si3", "space_group": "Cmcm", "property": "random alloy", "of": {"alloy": "(Sc1-xZrx)3Fe2Si3", "x": 0.75}, "method": {"name": "r²SCAN on a special quasirandom cell of 64 atoms, at 0 K and without the entropy of mixing", "program": "The DFT code, and icet 4.0 for the arrangement", "known_error": "We have no test on such alloys, and in our tests on eight alloys of two metals, the mixing energy missed the measured or fitted one by 17 meV per atom on average, and by 48 in Cu–Au."}, "notes": ["In our tests on metals, r²SCAN made strong magnets' moments 14% too large on average, and gave moments to many that have no magnetic order, which can also shift a mixing energy.", "Sc is spread evenly over 2 kinds of site, though real atoms may prefer one.", "r²SCAN puts the magnetic metals Cr, Fe and Co too low in energy beside many of their compounds, so one that has been made can seem unstable, most of all where that element is among its competing phases. In our tests, the formation energies of CoSb, Co₂P, Zr₂Co, HfCo₂, FeGe, FeSi and Cr₃Si lay about 0.1 to 0.2 eV per atom above measured ones, but those of Pt's alloys with Cr or Fe (CrPt₃, FePt, FePt₃ and Fe₃Pt) lay about as far below."], "structure": {"cell": {"a": 3.872, "b": 10.077, "c": 13.118}, "sites": [[{"Sc": 0.25, "Zr": 0.75}, "4c", 0, 0.1334, 0.25], [{"Sc": 0.25, "Zr": 0.75}, "8f", 0, 0.4212, 0.1154], ["Fe", "8f", 0, 0.2796, 0.5836], ["Si", "4c", 0, 0.8329, 0.25], ["Si", "8f", 0, 0.111, 0.0415]], "relaxed_in": "r²SCAN", "starting_structure": "one between the relaxed Sc3Fe2Si3 and Zr3Fe2Si3, both begun in the structure of Sc3Fe2Si3, which is a calculated one from the Materials Project"}, "values": {"mixing_energy_meV_per_atom": 6.0, "interaction_parameter_eV_per_shared_site": 0.086, "formation_energy_eV_per_atom": -0.723, "net_spin_moment_μB_per_atom": null, "mean_sizes_of_spin_moments_in_atomic_spheres_μB": {"Fe": 2.03}, "density_g_per_cm3": 5.64, "volume_Å3_per_atom": 16.0, "volume_above_vegards_law_percent": 0.0}, "ground_state": {"method": "r²SCAN", "program": "dft", "energy_above_hull_meV_per_atom": 30}, "notes_on_the_results": {"notes": ["Among measured and predicted phases the hull is of ZrFeSi (Pnma), ScSi (Cmcm) and ZrSi (Cmcm), and lies 24 meV per atom below the end members in this structure, from which the mixing energy is taken.", "The mixing energy takes the end members on the cell's own k-points, and would be 6.1 meV per atom with them on their usual meshes. In our tests on small cells of metals, the k-points left errors of up to 4 meV per atom in the mixing energy.", "The cell's spins were started in the antiferromagnetic order that was found for Zr3Fe2Si3. No other start was tried, so a lower state may exist, and a real alloy's spins may be disordered. The mixing energy is taken from each end member's own lowest state, which for Sc3Fe2Si3 is antiferromagnetic.", "The cell's net moment of 0.01 μB per atom doesn't count as a value, since it depends on how this one arrangement shares the atoms between the two directions of spin.", "The structure is the supercell's average, in Sc3Fe2Si3's symmetry, and the atoms lie up to 0.05 Å from its sites. A learned potential took the relaxation's first steps, and DFT finished it.", "The formation energy is relative to hcp Sc (ferromagnetic in r²SCAN, unlike the real metal; the moments lower that metal by about 40 meV per Sc atom), ω-Zr (lower in r²SCAN than its usual form), ferromagnetic bcc Fe and diamond Si."]}, "run_times": {"this_property": ["r²SCAN single point, 2 runs (16 atoms): 15 s (225 k-points, light settings) and 23 s (40 k-points, spin-polarised) on 4 vCPUs (AMD EPYC).", "r²SCAN single point, 25 runs (spin-polarised): from 12 s (16 atoms, 225 k-points, light settings) to 1.9 min (32 atoms, 240 k-points) on 16 vCPUs (AMD EPYC), summing to 15 min.", "r²SCAN relaxation, 9 runs (spin-polarised): from 31 s (16 atoms, 180 k-points, 8 steps) to 92 s (32 atoms, 80 k-points, 6 steps) on 16 vCPUs (AMD EPYC), summing to 8.7 min.", "r²SCAN relaxation, with its SCF unconverged (16 atoms, 160 k-points, spin-polarised, 1 step): 5.8 min on 16 vCPUs (AMD EPYC).", "r²SCAN relaxation (16 atoms, 160 k-points, spin-polarised, 7 steps): 21 min on 16 vCPUs (Intel Xeon).", "r²SCAN single point with band energies (16 atoms, 480 k-points, bands at 198 k-points, spin-polarised): 61 s on 16 vCPUs (AMD EPYC).", "The learned potential PET-OMat, first guess at the structure, which DFT may not use (16 atoms): 14 s on 4 vCPUs (Intel Xeon).", "r²SCAN single point, 2 runs (16 atoms): 28 s (40 k-points, spin-polarised) and 28 s (225 k-points, light settings) on 4 vCPUs (Intel Xeon).", "r²SCAN single point, 30 runs (spin-polarised): from 7 s (16 atoms, 225 k-points, light settings) to 13 min (64 atoms, 112 k-points) on 16 vCPUs, summing to 28 min.", "r²SCAN relaxation, 4 runs: from 14 s (16 atoms, 180 k-points, 7 steps) to 9.6 min (64 atoms, 60 k-points, spin-polarised, 6 steps) on 16 vCPUs, summing to 12 min.", "r²SCAN single point with band energies (32 atoms, 192 k-points, bands at 162 k-points, spin-polarised): 88 s on 16 vCPUs (AMD EPYC).", "The learned potential PET-OMat, relaxations of the shaken end members, with the choice of their supercell (64 atoms): 42 s on 4 vCPUs (AMD EPYC).", "icet and the learned potential PET-OMat, search for a special quasirandom structure, and its relaxation to start DFT from (64 atoms): 40 s on 4 vCPUs (AMD EPYC).", "Together these used 25 vCPU-hours.", "Its runs, timed or not, include those on its pure end members."]}}